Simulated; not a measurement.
{"material": "amorphous Ti₀.₆Al₀.₄O₁.₁N₀.₄₇ on Si", "family": "amorphous insulators on silicon, germanium and other cubic channels", "design": {"channel": "Si", "host": "Ti", "guest": "Al", "share": 0.4, "nitrogen": 0.3}, "what": "one cell of amorphous Ti₀.₆Al₀.₄O₁.₁N₀.₄₇", "formula": "Al18Ti27N22O48", "method": "Quenched from the melt with the learned potential PET-MAD, which also gave the vibrations, and relaxed with its cell in r²SCAN (our DFT code). The gap with vibrations is from one snapshot, so its difference from the gap at rest is noisy. A gap is at Γ. It passes over one filled level for every 20 anions, and up to as many empty ones that are spread over fewer than ten atoms. The optical permittivity is from r²SCAN in VASP.", "check_against_measurements": {"summary": "This method failed its check, against internal photoemission from one group on 12 channels and photoemission from seven groups on silicon. Between channels, a change in the insulator's conduction edge over the channel's valence edge was 0.68 eV off (root mean square), where 0.5 was allowed and predicting no change gives 0.70. A change of insulator was 0.69 eV off for electrons, against 0.64, and 0.87 for holes, against 0.92. Without silica, both were about twice as far off as predicting no change. Against internal photoemission, the conduction edges of insulators other than silica lay 0.5 eV too low on silicon, on average, and 0.5 eV too high on germanium. Barriers for holes were 0.7 eV too high on average, and Al₂O₃'s and HfO₂'s on silicon 0.9 to 2.3 eV too high. Nine of the alloy channels weren't compared, SiGe among them. The channel's gap, which the barrier for electrons subtracts, is unchecked, as are the density, the permittivity and the bonds.", "properties": {}}, "caveats": ["By our own rule, a cell is partly crystallised if its cations' strongest Bragg peak is over half a perfect crystal's. Glassy ones have 0.15 to 0.4 of it, and some lie between.", "The hybrid's gaps of these glasses can miss those of real films by about 2 eV either way. Silica's is 9.9 eV against a measured 8.9 (Afanas'ev and Stesmans, 2000)."], "quench_ps": 13.8, "partly_crystallised": false, "density_g_cm3": 3.537, "optical_permittivity_zz": 5.235, "gap_ev": {"r2scan": 2.257, "hse06": 3.2, "dielectric_dependent_pbe0": 3.47, "dielectric_dependent_pbe0_with_vibrations": 3.31}, "cations": {"Al": {"anions_around": 4.389, "median_bond_angstrom": 1.831}, "Ti": {"anions_around": 5.296, "median_bond_angstrom": 1.959}}, "largest_force_left_ev_angstrom": 0.043, "structure_from_learned_potential": {"lattice_angstrom": [[11.073, 0.0, 0.0], [0.0, 11.073, 0.0], [0.0, 0.0, 11.073]], "sites_fractional": [["N", 0.1486, 0.0908, 0.9541], ["Al", 0.2637, 0.0865, 0.6607], ["N", 0.3161, 0.6627, 0.892], ["N", 0.5043, 0.2607, 0.1785], ["Ti", 0.2027, 0.7911, 0.169], ["O", 0.8159, 0.4061, 0.8148], ["Ti", 0.3338, 0.2296, 0.1946], ["Ti", 0.3512, 0.2685, 0.4609], ["Ti", 0.2989, 0.0097, 0.9597], ["O", 0.4119, 0.1626, 0.6287], ["O", 0.5103, 0.2781, 0.888], ["Al", 0.6916, 0.985, 0.1626], ["O", 0.6835, 0.3368, 0.016], ["Ti", 0.4804, 0.0252, 0.5176], ["O", 0.536, 0.3047, 0.4515], ["Ti", 0.5463, 0.5997, 0.1769], ["Al", 0.3219, 0.7959, 0.5882], ["Ti", 0.9408, 0.2988, 0.7958], ["N", 0.7296, 0.1272, 0.08], ["Ti", 0.0508, 0.8957, 0.5672], ["N", 0.8942, 0.1639, 0.8995], ["N", 0.9823, 0.2227, 0.4116], ["O", 0.2067, 0.1849, 0.5269], ["O", 0.5699, 0.7463, 0.8957], ["O", 0.7181, 0.8955, 0.0293], ["Ti", 0.0015, 0.0918, 0.0306], ["O", 0.2471, 0.2176, 0.7676], ["N", 0.1562, 0.7786, 0.5919], ["Ti", 0.0424, 0.1292, 0.2871], ["N", 0.0223, 0.9773, 0.167], ["O", 0.3706, 0.1482, 0.024], ["Ti", 0.5267, 0.7496, 0.4126], ["N", 0.6515, 0.2636, 0.7064], ["O", 0.3738, 0.6744, 0.4831], ["O", 0.582, 0.5205, 0.6266], ["O", 0.0444, 0.6619, 0.7915], ["O", 0.5591, 0.5196, 0.8526], ["Al", 0.0497, 0.227, 0.5637], ["Ti", 0.0542, 0.4086, 0.0912], ["N", 0.8887, 0.609, 0.3461], ["O", 0.3324, 0.3953, 0.5745], ["Ti", 0.5563, 0.189, 0.0388], ["Ti", 0.218, 0.2553, 0.934], ["N", 0.346, 0.8712, 0.0387], ["Al", 0.255, 0.0109, 0.3855], ["Al", 0.1476, 0.6524, 0.9112], ["Ti", 0.7535, 0.0352, 0.9264], ["O", 0.1096, 0.7755, 0.0117], ["O", 0.6642, 0.6737, 0.456], ["O", 0.7408, 0.2849, 0.2834], ["N", 0.4497, 0.7622, 0.6962], ["Al", 0.8217, 0.2438, 0.4203], ["O", 0.5817, 0.4941, 0.2923], ["O", 0.8734, 0.8477, 0.4745], ["Ti", 0.5848, 0.6595, 0.7272], ["Al", 0.5831, 0.3366, 0.2994], ["O", 0.1078, 0.0275, 0.6698], ["O", 0.8818, 0.447, 0.1133], ["O", 0.296, 0.4086, 0.8597], ["O", 0.2236, 0.548, 0.6805], ["Al", 0.9544, 0.8113, 0.006], ["Al", 0.0911, 0.628, 0.6354], ["O", 0.7342, 0.7142, 0.7021], ["Al", 0.231, 0.3831, 0.7092], ["Ti", 0.6559, 0.3785, 0.8586], ["N", 0.9745, 0.2245, 0.1482], ["N", 0.5809, 0.9082, 0.4441], ["N", 0.324, 0.3588, 0.3213], ["O", 0.7735, 0.3692, 0.5072], ["Ti", 0.5239, 0.1581, 0.757], ["O", 0.9297, 0.9533, 0.9388], ["Ti", 0.9516, 0.8765, 0.2755], ["O", 0.5969, 0.046, 0.648], ["Ti", 0.2677, 0.4747, 0.2013], ["Al", 0.2865, 0.5454, 0.5306], ["N", 0.2354, 0.3365, 0.0975], ["O", 0.0738, 0.3489, 0.6707], ["O", 0.5888, 0.0655, 0.8926], ["O", 0.7839, 0.012, 0.7605], ["O", 0.0832, 0.9773, 0.4064], ["Ti", 0.4128, 0.8, 0.8616], ["N", 0.5106, 0.7508, 0.2454], ["Al", 0.8924, 0.7206, 0.7521], ["Al", 0.4364, 0.8882, 0.181], ["O", 0.4261, 0.5157, 0.0846], ["Al", 0.748, 0.1249, 0.6489], ["N", 0.6929, 0.6295, 0.1012], ["Al", 0.0592, 0.599, 0.3432], ["O", 0.8496, 0.7289, 0.9107], ["O", 0.0983, 0.5332, 0.0005], ["N", 0.7986, 0.9535, 0.2787], ["O", 0.0884, 0.7516, 0.2906], ["Ti", 0.6294, 0.3765, 0.5728], ["O", 0.3419, 0.9731, 0.8041], ["O", 0.9479, 0.8706, 0.7053], ["Ti", 0.8389, 0.5989, 0.1789], ["O", 0.929, 0.6343, 0.608], ["O", 0.0674, 0.3217, 0.9178], ["O", 0.5362, 0.0078, 0.1635], ["N", 0.3256, 0.9561, 0.5397], ["Ti", 0.959, 0.036, 0.7719], ["O", 0.7573, 0.1064, 0.4865], ["N", 0.1059, 0.4823, 0.2356], ["Al", 0.705, 0.7437, 0.9821], ["O", 0.9039, 0.7525, 0.1453], ["O", 0.136, 0.5638, 0.4765], ["Al", 0.7436, 0.9523, 0.4309], ["O", 0.2744, 0.655, 0.1901], ["O", 0.3009, 0.9002, 0.2733], ["N", 0.9176, 0.1759, 0.667], ["Ti", 0.809, 0.2749, 0.1264], ["O", 0.2088, 0.1301, 0.2719], ["Ti", 0.3991, 0.5206, 0.9209], ["Ti", 0.8256, 0.6797, 0.4833], ["O", 0.4002, 0.1159, 0.3877]]}, "structure_after_r2scan": {"lattice_angstrom": [[10.975, -0.019, -0.108], [-0.019, 10.967, 0.283], [-0.108, 0.283, 11.142]], "sites_fractional": [["N", 0.1481, 0.0918, 0.9477], ["Al", 0.2656, 0.0888, 0.6615], ["N", 0.3166, 0.6756, 0.8907], ["N", 0.5088, 0.2662, 0.1688], ["Ti", 0.2013, 0.794, 0.1709], ["O", 0.8176, 0.4064, 0.8053], ["Ti", 0.3404, 0.2287, 0.1994], ["Ti", 0.3515, 0.2727, 0.459], ["Ti", 0.3024, 0.0152, 0.9566], ["O", 0.4133, 0.1628, 0.6192], ["O", 0.5118, 0.2809, 0.8669], ["Al", 0.6921, 0.9845, 0.1614], ["O", 0.6822, 0.3396, 0.998], ["Ti", 0.4808, 0.0262, 0.5135], ["O", 0.5392, 0.3034, 0.4478], ["Ti", 0.5383, 0.6029, 0.1798], ["Al", 0.3187, 0.7939, 0.5826], ["Ti", 0.943, 0.3018, 0.791], ["N", 0.729, 0.1299, 0.0756], ["Ti", 0.0494, 0.8947, 0.5725], ["N", 0.8936, 0.1614, 0.8928], ["N", 0.9829, 0.2235, 0.4077], ["O", 0.2057, 0.1908, 0.5268], ["O", 0.5725, 0.759, 0.886], ["O", 0.7208, 0.8962, 0.033], ["Ti", 0.0038, 0.095, 0.0287], ["O", 0.2546, 0.2175, 0.7668], ["N", 0.153, 0.7737, 0.5954], ["Ti", 0.0364, 0.1315, 0.2871], ["N", 0.0237, 0.9746, 0.1656], ["O", 0.3699, 0.1547, 0.0207], ["Ti", 0.5263, 0.7489, 0.4172], ["N", 0.6567, 0.2558, 0.6972], ["O", 0.3699, 0.6772, 0.4813], ["O", 0.6057, 0.4967, 0.6659], ["O", 0.0467, 0.6472, 0.8011], ["O", 0.5525, 0.5315, 0.8661], ["Al", 0.0498, 0.233, 0.5611], ["Ti", 0.0444, 0.4079, 0.0961], ["N", 0.8798, 0.6079, 0.3543], ["O", 0.3373, 0.3982, 0.5691], ["Ti", 0.5573, 0.196, 0.0304], ["Ti", 0.219, 0.2624, 0.9383], ["N", 0.3361, 0.8775, 0.0471], ["Al", 0.2516, 0.0087, 0.3824], ["Al", 0.1517, 0.6541, 0.9215], ["Ti", 0.7573, 0.0378, 0.9243], ["O", 0.105, 0.7701, 0.0176], ["O", 0.6553, 0.6597, 0.4763], ["O", 0.74, 0.2844, 0.2788], ["N", 0.4508, 0.7604, 0.6894], ["Al", 0.8211, 0.2432, 0.4161], ["O", 0.5915, 0.4953, 0.2921], ["O", 0.8699, 0.8427, 0.483], ["Ti", 0.5876, 0.6583, 0.7328], ["Al", 0.5829, 0.3361, 0.295], ["O", 0.1128, 0.0216, 0.6726], ["O", 0.8786, 0.4564, 0.1079], ["O", 0.2989, 0.4069, 0.8596], ["O", 0.2322, 0.5465, 0.6798], ["Al", 0.9505, 0.8089, 0.0123], ["Al", 0.0904, 0.6185, 0.6432], ["O", 0.7366, 0.7125, 0.7085], ["Al", 0.2387, 0.3789, 0.7071], ["Ti", 0.6491, 0.3862, 0.8327], ["N", 0.9694, 0.2274, 0.1407], ["N", 0.5804, 0.9078, 0.4456], ["N", 0.3283, 0.3625, 0.3129], ["O", 0.7804, 0.3673, 0.5023], ["Ti", 0.5235, 0.1524, 0.752], ["O", 0.9314, 0.9543, 0.9434], ["Ti", 0.9536, 0.8748, 0.2786], ["O", 0.5953, 0.0408, 0.6469], ["Ti", 0.2568, 0.4779, 0.188], ["Al", 0.2822, 0.5472, 0.528], ["N", 0.2311, 0.3261, 0.1001], ["O", 0.0768, 0.3528, 0.666], ["O", 0.5867, 0.0653, 0.8934], ["O", 0.7846, 0.0065, 0.7638], ["O", 0.0794, 0.9738, 0.4058], ["Ti", 0.415, 0.8101, 0.8432], ["N", 0.5137, 0.7535, 0.2515], ["Al", 0.8953, 0.7141, 0.76], ["Al", 0.4345, 0.8921, 0.1848], ["O", 0.4189, 0.5197, 0.0873], ["Al", 0.75, 0.1192, 0.6467], ["N", 0.684, 0.6337, 0.1021], ["Al", 0.0519, 0.5931, 0.3453], ["O", 0.8496, 0.727, 0.916], ["O", 0.1465, 0.5265, 0.0203], ["N", 0.8004, 0.9555, 0.2813], ["O", 0.0863, 0.7479, 0.2936], ["Ti", 0.6365, 0.3734, 0.5673], ["O", 0.3489, 0.9786, 0.799], ["O", 0.9513, 0.8664, 0.7126], ["Ti", 0.8275, 0.5978, 0.1865], ["O", 0.9271, 0.6274, 0.6179], ["O", 0.0631, 0.3295, 0.9169], ["O", 0.5363, 0.011, 0.1623], ["N", 0.324, 0.9572, 0.5359], ["Ti", 0.9638, 0.0325, 0.774], ["O", 0.7586, 0.1035, 0.4863], ["N", 0.0933, 0.4758, 0.2392], ["Al", 0.7031, 0.7489, 0.9802], ["O", 0.8986, 0.7495, 0.1513], ["O", 0.1287, 0.5598, 0.4806], ["Al", 0.7455, 0.9508, 0.4319], ["O", 0.2746, 0.6548, 0.1998], ["O", 0.3001, 0.901, 0.2761], ["N", 0.9221, 0.1734, 0.6647], ["Ti", 0.7996, 0.2781, 0.1192], ["O", 0.2017, 0.1312, 0.2717], ["Ti", 0.392, 0.5279, 0.9233], ["Ti", 0.8219, 0.6735, 0.4919], ["O", 0.3979, 0.1216, 0.3799]]}, "run_times": ["r²SCAN and HSE06 on the channel's crystal in our DFT code (8 atoms): 26 s on 16 vCPUs (Intel Xeon).", "melt, quench and vibrations of the glass with PET-MAD, 6 runs (115 atoms): 2,040 to 2,178 s each on 4 vCPUs (AMD EPYC).", "r²SCAN relaxation of the glass in our DFT code, 6 runs (115 atoms): 214 to 501 s each on 16 vCPUs (AMD EPYC, Intel Xeon).", "levels of the glass in our DFT code, once with HSE06 and twice with dielectric-dependent PBE0, 6 runs (115 atoms): 278 to 1,029 s each on 16 vCPUs (AMD EPYC, Intel Xeon).", "melt and quench of the insulator on the channel with PET-MAD, 10 runs (230 atoms): 605 to 1,536 s each on 16 vCPUs (AMD EPYC, Intel Xeon).", "r²SCAN relaxation of the stack in our DFT code, 10 runs (230 atoms): 121 to 441 s each on 16 vCPUs (AMD EPYC, Intel Xeon)."]}